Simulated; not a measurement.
{"formula": "AgS2", "space_group": "C2/m", "property": "phonon spectrum", "method": {"name": "harmonic phonons by finite displacements in r²SCAN+rVV10", "program": "Our DFT code for the forces and phonopy 4.13 for the interpolation, with our own scripts for the force constants and sums", "known_error": "In our tests of r²SCAN, 11 of 136 crystals with a measured structure had an imaginary mode, and in 7 crystals whose lowest mode was at 20i to 73i cm⁻¹, VASP's lay within 9 cm⁻¹ of it."}, "notes": ["The force constants are from frozen waves at 6 distinct wavevectors, on a superlattice that is at least 7 Å across. One further wave was calculated apart, and the interpolation doesn't use it.", "The LO–TO splitting is from Born charges and ε∞ found by perturbation theory in our DFT code with r²SCAN.", "The dispersion's lines are in the reciprocal axes of the conventional cell, and run from Γ up to the wave that doubles the primitive cell. A point with * is interpolated, which is least sure for the lowest branches, and can make a real mode imaginary. At ζ = 0 the longitudinal modes have their shift for that direction. On a superlattice under 10 Å across, a low mode with * can be off by half or more, as one was in our test of HfVGe. Here the interpolation may well make the lowest modes too soft.", "A negative frequency is an imaginary one.", "Wavevectors q are in the reciprocal axes of the conventional cell.", "The remaining notes are on the crystal's structure and ground state.", "r²SCAN+rVV10 puts Cu's and Ag's filled d levels too high, so such a compound's gap is typically 0.6 to 1.1 eV too narrow, and can close."], "caution": "Some of these results are doubtful; see the notes after them.", "structure": {"cell": {"a": 10.603, "b": 3.672, "c": 7.684, "beta": 123}, "sites": [["Ag", "4i", 0.1318, 0, 0.494], ["S", "4i", 0.2974, 0, 0.2375], ["S", "4i", 0.4849, 0, 0.2282]], "relaxed_in": "r²SCAN+rVV10", "starting_structure": "a calculated one from the Alexandria database"}, "values": {"has_imaginary_modes": null, "highest_frequency_cm-1": 545, "optical_frequencies_at_gamma_cm-1": [44, 70, 102, 128, 133, 137, 211, 220, 233, 235, 236, 245, 253, 505, 545], "frequencies_at_zone_boundary_cm-1": {"q = (0, 0, 1/2)": [20, 30, 40, 46, 72, 100, 123, 131, 133, 216, 226, 226, 233, 235, 245, 255, 513, 540], "q = (1, 0, 1/2)": [20, 23, 38, 58, 72, 121, 127, 139, 143, 216, 218, 228, 234, 242, 247, 255, 501, 537], "q = (1, 0, 0)": [38, 40, 48, 60, 70, 119, 124, 132, 143, 222, 226, 226, 228, 244, 249, 250, 505, 535], "q = (1/2, 1/2, 0)": [63, 72, 73, 100, 101, 104, 122, 133, 138, 226, 234, 238, 241, 249, 251, 259, 495, 506], "q = (1/2, 1/2, 1/2)": [65, 72, 74, 100, 100, 102, 123, 136, 139, 226, 233, 235, 241, 249, 252, 259, 496, 505]}, "dispersion_cm-1": {"(ζ, 0, 0)": {"ζ = 0": [0, 0, 0, 44, 70, 102, 132, 133, 137, 211, 220, 235, 236, 236, 245, 253, 506, 545], "ζ = 1/4*": [12, 16, 29, 45, 69, 106, 130, 134, 135, 212, 220, 232, 235, 240, 246, 252, 506, 543], "ζ = 1/2*": [23, 29, 45, 53, 66, 117, 126, 131, 137, 216, 222, 230, 232, 245, 246, 249, 506, 540], "ζ = 3/4*": [33, 38, 47, 62, 66, 121, 126, 127, 141, 220, 224, 228, 229, 246, 248, 249, 505, 536], "ζ = 1": [38, 40, 48, 60, 70, 119, 124, 132, 143, 222, 226, 226, 228, 244, 249, 250, 505, 535]}, "(0, ζ, 0)": {"ζ = 0": [0, 0, 0, 44, 70, 102, 128, 133, 137, 220, 225, 233, 235, 236, 245, 253, 505, 545], "ζ = 1/4*": [-25, 20, 59, 87, 93, 120, 124, 129, 165, 212, 217, 230, 231, 249, 253, 258, 500, 526], "ζ = 1/2*": [62, 73, 74, 96, 101, 106, 123, 133, 139, 225, 236, 237, 240, 245, 254, 259, 495, 506], "ζ = 3/4*": [14, 50, 53, 82, 91, 119, 135, 138, 177, 211, 217, 235, 239, 242, 249, 253, 500, 519], "ζ = 1": [38, 40, 48, 60, 70, 119, 124, 132, 143, 222, 226, 226, 228, 244, 249, 250, 505, 535]}, "(0, 0, ζ)": {"ζ = 0": [0, 0, 0, 44, 70, 102, 128, 133, 137, 211, 220, 233, 235, 236, 245, 253, 510, 545], "ζ = 1/8*": [6, 11, 17, 44, 70, 101, 128, 133, 135, 212, 221, 232, 236, 236, 245, 253, 510, 544], "ζ = 1/4*": [13, 20, 32, 43, 71, 100, 129, 130, 133, 214, 222, 229, 236, 236, 245, 254, 511, 542], "ζ = 3/8*": [17, 28, 40, 43, 71, 100, 125, 130, 133, 216, 225, 227, 234, 235, 245, 255, 512, 541], "ζ = 1/2": [20, 30, 40, 46, 72, 100, 123, 131, 133, 216, 226, 226, 233, 235, 245, 255, 513, 540]}}, "density_of_states": {"bin_width_cm-1": 40, "percent_of_modes": [5, 13, 11, 17, 2, 23, 16, 0, 0, 0, 0, 0, 8, 3], "percent_imaginary": 1.3}, "mean_frequency_cm-1": null, "zero_point_energy_meV_per_atom": null, "vibrational_entropy_J_per_K_mol_atoms": null, "isochoric_heat_capacity_J_per_K_mol_atoms": null}, "ground_state": {"method": "r²SCAN+rVV10", "program": "our DFT code", "energy_above_hull_meV_per_atom": 91, "magnetic_order": "none"}, "notes_on_the_results": {"notes": ["It isn't settled whether any mode is imaginary. Although no mode is imaginary at the wavevectors that were calculated, the interpolation makes 1.3% of the modes between them imaginary, down to 28i cm⁻¹. Calculated directly at q = (1/5, 1/5, 0), where it gave 21i, the lowest mode is 30 cm⁻¹. At its other dips, calculated directly, the lowest mode is 30 cm⁻¹ at q = (0, 1/4, 1/2).", "The optical frequencies at Γ are without the shift of the longitudinal modes, which takes none above the highest.", "The zone's boundary is listed only where a wave doubles the cell. The softest mode there has 67% of its kinetic energy on Ag and 33% on S, and moves the atoms mostly along a.", "The sums over the modes don't count as values, since they need every mode to be real, which is in doubt. With every imaginary mode, which is 1.3% of all, taken as a real one of the same size, the sums over the zone give a mean frequency of 195 cm⁻¹, a zero-point energy of 36.2 meV per atom, and at 298 K an entropy of 34.7 and a heat capacity of 22.6 J/(K·mol of atoms). The lowest gap in the spectrum runs from 179 to 211 cm⁻¹.", "The remaining notes are on the crystal's structure and ground state.", "The crystal lies 91 meV per atom above another structure of this formula, one built by analogy in space group Pa-3."]}, "run_times": {"this_property": ["Our DFT code, r²SCAN+rVV10 single point, 2 runs (6 atoms, 480 k-points): 10 to 15 s each on 4 vCPUs (AMD EPYC).", "Our DFT code, r²SCAN+rVV10 single point, 63 runs: from 8 s (6 atoms, 480 k-points) to 6.3 min (48 atoms, 60 k-points) on 16 vCPUs, summing to 40 min.", "Our DFT code, r²SCAN DFPT permittivity and Born charges with their ground state (6 atoms, 300 k-points, 1,200-point k-mesh for the density and further k-points of its own for the field's response): 71 s on 16 vCPUs (Intel Xeon).", "phonopy, phonon spectrum and thermal properties from given force constants (6 atoms): 2 s on 4 vCPUs (AMD EPYC).", "phonopy, phonon density of states from given force constants (6 atoms): 2 s on 4 vCPUs (AMD EPYC).", "phonopy, phonon dispersion from given force constants (6 atoms): 2 s on 4 vCPUs (AMD EPYC).", "Together these used 11 vCPU-hours."]}}